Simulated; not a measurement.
{"material": "amorphous Hf₅₈Zr₂₃La₁₉ oxide", "nominal_atomic_percent": {"Hf": 19.97, "La": 6.54, "O": 65.58, "Zr": 7.92}, "how_its_cells_were_made": "The learned potential PET-MAD-S 1.6 cooled 6 melts of about 100 atoms (starting temperature 4300 to 4500 K) at 94 to 99 K/ps, with its pressure corrected to DFT's, to 45% of their starting temperature, and then to 300 K in a few ps. VASP, in r²SCAN+rVV10 without spin, then relaxed each glass's atoms and volume at 0 K. Springs kept the hot anions from pairing. So fast a quench leaves more disorder than a real glass has, and the composition may really crystallise or unmix.", "cell": "Number 5 of 6. One cell's values scatter about the glass's.", "atoms_in_the_cell": {"Hf": 20, "La": 6, "O": 65, "Zr": 8}, "structure": {"method": "A learned potential's quench, last relaxed in r²SCAN+rVV10 by our DFT code.", "cubic_cell_side_angstrom": 10.924, "positions_angstrom": {"Hf": [[7.6, 4.83, 9.44], [2.51, 2.05, 0.96], [6.1, 7.43, 4.44], [8.31, 9.51, 2.24], [4.53, 0.42, 6.14], [10.58, 10.72, 5.6], [2.19, 0.81, 3.72], [7.8, 9.29, 6.7], [5.3, 1.57, 9.11], [0.4, 10.29, 0.48], [10.24, 3.82, 0.35], [0.96, 2.8, 6.1], [10.24, 7.43, 4.52], [2.45, 8.8, 5.18], [3.82, 9.25, 0.18], [7.27, 2.38, 1.1], [5.35, 10.69, 3.05], [8.76, 5.11, 6.31], [2.7, 3.75, 9.48], [5.63, 4.14, 7.0]], "La": [[4.87, 5.87, 1.06], [4.48, 7.42, 8.14], [1.91, 10.48, 8.32], [7.62, 1.76, 5.37], [1.39, 5.14, 2.65], [9.34, 1.51, 8.75]], "O": [[6.53, 3.0, 10.25], [2.54, 6.95, 6.57], [3.77, 5.19, 3.16], [7.97, 6.43, 10.57], [3.84, 0.73, 8.0], [1.28, 7.23, 4.14], [0.18, 6.8, 8.86], [9.4, 8.03, 2.83], [2.96, 7.23, 0.96], [9.53, 8.98, 5.54], [5.84, 1.92, 7.01], [1.34, 3.78, 7.9], [0.4, 1.1, 7.11], [8.62, 6.09, 8.14], [6.49, 6.22, 2.95], [4.37, 3.86, 5.35], [6.22, 8.89, 7.98], [8.21, 2.61, 3.12], [5.22, 6.08, 6.15], [7.2, 4.3, 5.08], [3.71, 2.07, 10.32], [8.84, 0.22, 6.75], [4.09, 7.65, 4.46], [1.02, 0.93, 1.93], [8.06, 9.0, 0.34], [8.24, 4.32, 1.09], [6.85, 0.46, 1.83], [9.4, 3.77, 9.48], [5.9, 3.59, 2.19], [10.7, 3.5, 2.33], [8.63, 9.03, 8.61], [2.62, 5.76, 9.12], [6.65, 9.08, 3.4], [9.8, 10.67, 1.66], [5.45, 1.49, 4.34], [2.35, 10.73, 0.15], [3.67, 10.41, 4.37], [3.64, 9.48, 6.71], [7.57, 3.8, 7.53], [5.31, 8.0, 10.44], [4.25, 3.43, 8.29], [2.4, 2.92, 2.95], [1.68, 4.64, 5.41], [0.06, 8.37, 0.03], [3.9, 1.18, 2.33], [6.34, 10.37, 5.74], [3.11, 4.24, 0.6], [0.37, 5.56, 0.53], [9.08, 0.23, 4.03], [5.8, 5.42, 8.71], [0.97, 9.39, 6.5], [4.36, 9.38, 2.02], [9.34, 5.61, 4.13], [5.04, 10.64, 10.25], [1.11, 10.06, 4.1], [9.95, 3.49, 6.21], [10.83, 0.05, 9.71], [0.32, 1.62, 4.47], [9.21, 1.96, 0.64], [2.74, 1.63, 5.51], [1.06, 2.81, 10.6], [10.45, 6.33, 6.27], [7.18, 0.57, 9.22], [2.65, 8.5, 9.5], [7.58, 7.41, 5.74]], "Zr": [[9.32, 7.52, 9.67], [6.75, 9.55, 9.81], [9.99, 1.53, 2.7], [4.41, 3.1, 3.48], [1.1, 5.8, 7.36], [3.47, 5.72, 5.11], [1.54, 6.98, 10.47], [7.88, 4.69, 3.12]]}}, "density": {"method": "The volume that VASP's r²SCAN+rVV10 gave after the learned potential's quench.", "known_error": "It was 4% from the measured density (root mean square) in 45 oxide glasses and dense films.", "g_per_cm3": 7.86}, "thermal_conductivity": {"method": "Calculated by the harmonic theory of Allen and Feldman, in r²SCAN+rVV10 without spin, by our plane-wave PAW DFT code. That relaxed the cell's atoms again at its volume, to 0.003 eV/Å, and found its force constants by perturbation theory, at 500 eV and Γ. They were interpolated to 4×4×4 wavevectors, with the long-ranged forces of the Born charges. A mode's diffusivity sums its couplings to the others by the heat flux, and we gave that sum's delta function a Gaussian's standard deviation of 1.1 meV, which is four spacings of the lower half of the modes. The modes have Bose–Einstein statistics, and the structure is frozen at every temperature. Anharmonicity, the long free paths of sound waves, any electrons' heat and a film's interfaces are left out.", "known_error": "It usually reads low, and it failed its check on films. For about 55 bulk oxide glasses at room temperature, it gave a median 0.8 of the measured value, and 0.65 to 1.1 for eight in ten. About a quarter of those were measured as diffusivities, which we multiplied by our own heat capacities. For 19 oxide and nitride films the median was 0.8 too, but that range was 0.5 to 1.6, and it predicted the changes between one laboratory's films no better than assuming none. In–Zn and In–Ga–Zn oxides read 0.45 to 0.75, and no oxide of Hf or Zr could be checked. Other temperatures are nearly unchecked, and the cold values can be much lower still, as Si₃N₄'s was at 100 K.", "at_300_k_w_per_m_k": 0.813, "along_x_y_and_z_at_300_k_w_per_m_k": [0.873, 0.795, 0.771], "by_temperature_w_per_m_k": {"100 K": 0.406, "150 K": 0.561, "200 K": 0.675, "250 K": 0.756, "300 K": 0.813, "400 K": 0.882, "500 K": 0.92, "600 K": 0.943}}, "dielectric_response": {"method": "Perturbation theory in r²SCAN+rVV10 by our DFT code, on a shifted 2×2×2 mesh, with the ions' part from the harmonic modes at Γ. One soft mode can dominate that part in a cell.", "known_error": "These weren't themselves checked against measurements. In 356 oxide cells both constants were a median 2% above those of a method in VASP, whose static constant erred by about 25% against measured oxides. That one was 1.6 to 1.8 times too high for five of nine films with much La or Zr, and only 0.4 to 0.6 of the four highest measured constants, those of Nb₂O₅, SrTa₂O₆, LaLuO₃ and a bismuth borate.", "electronic_dielectric_constant": 4.37, "static_dielectric_constant": 21.3, "mean_born_charges_e": {"Hf": 4.95, "La": 4.29, "O": -2.53, "Zr": 4.94}}, "run_times": ["r²SCAN+rVV10 relaxation, perturbation theory with a field and Allen–Feldman sums in our DFT code (99 atoms): 789 s on 16 vCPUs (AMD EPYC)."]}